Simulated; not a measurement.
{"formula": "AuRhSnS3", "space_group": "Cmcm", "property": "plasma frequency and Fermi velocity", "method": {"name": "r²SCAN", "program": "The DFT code and BoltzTraP2 26.3.1", "known_error": "In our tests on 28 metals, its plasma frequencies missed the measured ones by 13% in the median and were mostly too high, most of all in the magnets Fe and FeSn, at 1.7 and 2.6 times the measured."}, "notes": ["BoltzTraP2 interpolated the bands from 168 irreducible k-points. The sums over the Fermi surface are at 300 K, without spin–orbit coupling. The plasma frequency is Drude's, unscreened. All electrons are taken to have one mean free path λ, which isn't calculated. Correlations that make electrons heavier are left out."], "values": {"plasma_frequency_eV": 1.54, "rms_fermi_velocity_1e5_m_per_s": 2.57, "resistivity_times_mean_free_path_1e-16_ohm_m2": 58.7, "lowest_plasma_frequency_eV": 1.38, "highest_plasma_frequency_eV": 1.73, "resistivity_times_mean_free_path_along_best_axis_1e-16_ohm_m2": 50.0, "resistivity_times_mean_free_path_along_worst_axis_1e-16_ohm_m2": 73.9}, "structure": {"cell": {"a": 3.596, "b": 14.917, "c": 9.133}, "sites": [["Au", "4c", 0, 0.3077, 0.25], ["Rh", "4a", 0, 0, 0], ["Sn", "4c", 0, 0.6686, 0.25], ["S", "4c", 0, 0.0435, 0.25], ["S", "8f", 0, 0.3953, 0.0249]], "relaxed_in": "r²SCAN", "starting_structure": "a calculated one from the Open Quantum Materials Database"}, "ground_state": {"method": "r²SCAN", "program": "dft", "energy_above_hull_meV_per_atom": 88, "magnetic_order": "none"}, "notes_on_the_results": {"notes": ["The plasma frequency is 1.73 eV along a, 1.47 along b and 1.38 along c, with a root mean square of 1.54. On their own k-mesh, these sums have 0.28 states per eV and atom at the Fermi level.", "The resistivity times λ is 50.0 × 10⁻¹⁶ Ω m² along a, 56.8 along b and 73.9 along c, with a harmonic mean of 58.7."]}, "run_times": {"this_property": ["r²SCAN single point with band energies, 3 runs (12 atoms, 270 k-points): from 12 s (bands at 72 k-points) to 25 s (bands at 320 k-points) on 16 vCPUs (AMD EPYC), summing to 53 s.", "BoltzTraP2, band interpolation and Boltzmann transport, 2 runs (12 atoms, 4 bands): 2 s (72 irreducible k-points) and 2 s (168 irreducible k-points) on 4 vCPUs (AMD EPYC).", "Together these used 14 vCPU-minutes."]}}